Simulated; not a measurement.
{"formula": "CaTiTeO6", "space_group": "P312", "property": "piezoelectric response", "method": {"name": "r²SCAN, from the Berry phases and stresses of strained cells, the Born charges and the vibrations at Γ, at 0 K", "program": "dft", "known_error": "In our tests of r²SCAN on three crystals like wurtzite, d₃₃ was 2 to 20% from the measured one, and a soft crystal's coefficients, or those whose electrons' and atoms' parts largely cancel, can be much further off."}, "notes": ["The coefficients are the independent ones of one domain, in Voigt's notation, with x along a and y in the plane of a and b. e is for a held strain, and d for a free crystal. Both change sign in the inverted crystal.", "The values leave out spin–orbit coupling.", "The remaining notes are on the crystal's structure and ground state.", "In a wide-gap oxide of Ti, V, Nb, Ta, Mo or W, the gap in r²SCAN is typically 0 to 15% below the measured edge of absorption, by our tests."], "structure": {"cell": {"a": 5.16, "c": 5.007}, "sites": [["Ca", "1a", 0, 0, 0], ["Ti", "1d", "1/3", "2/3", 0.5], ["Te", "1f", "2/3", "1/3", 0.5], ["O", "6l", 0.3758, 0.0061, 0.7131]], "relaxed_in": "r²SCAN", "starting_structure": "a calculated one, made by putting other elements into a structure from the Materials Project or the Crystallography Open Database and relaxing it with the learned potential PET-OMat"}, "values": {"largest_longitudinal_e_C_per_m2": 0.1, "largest_longitudinal_d_pC_per_N": 1.2, "largest_shear_d_pC_per_N": 3.8, "size_of_hydrostatic_d_pC_per_N": 0.0, "largest_longitudinal_g_mV_m_per_N": 8.2, "largest_thickness_coupling_k2_percent": 0.0, "largest_shear_thickness_coupling_k2_percent": 0.3, "largest_clamped_film_e31f_C_per_m2": 0.23, "largest_harvesting_figure_GPa": 0.37, "e_C_per_m2": {"e14": 0.12, "e22": 0.1}, "d_pC_per_N": {"d14": 3.4, "d22": 1.2}, "elastic_constants_GPa": {"C11": 254, "C12": 123, "C13": 58.2, "C33": 119, "C44": 45.8, "C15": -15.0}}, "ground_state": {"method": "r²SCAN", "program": "dft", "energy_above_hull_meV_per_atom": 0, "magnetic_order": "none"}, "notes_on_the_results": {"notes": ["The longitudinal e is largest in size along the lattice's [1 −1 0], at +0.10 C/m². Of that, −0.01 comes from the electrons with the atoms held, and +0.11 from the atoms' shifts, to which the vibration at 366 cm⁻¹ (59% Ti, 24% Te and 17% O, by kinetic energy) gives +0.25.", "A plate's most nearly longitudinal thickness vibration has a coupling k² of under 0.1%, however the plate is cut. A shear thickness vibration's k² is up to 0.3%, with the normal along (x, y, z) = (−0.79, 0.00, 0.61). Its motion is along (x, y, z) = (0.00, 1.00, 0.00), with an e of 0.12 C/m² in size and a stiffness at zero field of 43.8 GPa. The static permittivity along that normal is 13.4.", "In a film that its substrate holds in the plane, the transverse coefficient e₃₁,f, which is the charge on its faces for a stretch in the plane, is up to 0.23 C/m² in size, with the film's normal along the lattice's [1 −1 0]. With that normal, e₃₁,f is −0.23 C/m² for a stretch along (x, y, z) = (0.43, 0.74, −0.53), against +0.06 for one across that. Of the −0.23, −0.06 comes from the electrons with the atoms held, and −0.17 from the atoms' shifts, to which the vibration at 579 cm⁻¹ (96% O, by kinetic energy) gives −0.49. The harvesting figure e₃₁,f²/ε is up to 0.37 GPa, with the normal along the lattice's [1 −1 0], where the film's relative permittivity is 15.9.", "In size, the largest longitudinal d is 1.2 pC/N, along the lattice's [1 −1 0]. The largest voltage coefficient g of a plate with electrodes on its faces, which is d over the free crystal's permittivity, both along its normal, is 8.2 mV m/N, along the lattice's [1 −1 0]. The largest shear coefficient of any cut is 3.8 pC/N in size, with the field along (x, y, z) = (0.96, 0.00, 0.29), and the shear in the plane normal to the field. The crystal isn't polar, so an equal pressure on all sides gives no polarisation."]}, "run_times": {"this_property": ["r²SCAN DFPT Γ-point phonons, permittivity and Born charges with their ground state (9 atoms, 96 k-points, further k-points of its own for the field's response): 18 s on 16 vCPUs (AMD EPYC).", "r²SCAN single point with Berry-phase polarisation, 5 runs (9 atoms, 5×5×5 k-mesh): 7 to 15 s each on 4 vCPUs, summing to 53 s.", "Together these used 8.3 vCPU-minutes."]}}